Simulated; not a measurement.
{"formula": "Y3O4Br", "space_group": "Cmcm", "property": "point defect", "of": {"defect": "Se on Br's site"}, "method": {"name": "r²SCAN supercell at one k-point, searched from several starting structures in PBEsol, corrected for its size, and set against HSE06's band edges", "program": "VASP 6.6.1, with our DFT code for the band edges and the permittivity, and pydefect 0.10.1 for the correction", "known_error": "Twenty-four acceptors' levels were 0.26 eV from measured ones on average, and mostly too deep; formation energies were 0.5 eV off for Schottky and Frenkel pairs, nearly all in halides, and a like calculation of neutral oxygen vacancies was 0.8 eV off."}, "notes": ["Charges from +1 to −1 were calculated, in a supercell of 80 atoms whose images lie 11.6 Å apart. There, at one mean-value k-point, away from Γ, VASP relaxed nine defect structures with PBEsol, and then, with r²SCAN, the best at each charge that the defect held. A relaxation stops, often at its first step in the second functional, once it is predicted to gain under 4 meV more in the first or 8 meV in the second, and that gain is counted. One that runs out of steps may have up to 50 meV left. The size correction (after Kumagai and Oba) uses a static permittivity of 9.4 to 15.0 by axis.", "Each charge's spin was chosen at a k-point that splits degenerate levels, and in PBEsol unless another came close there, so a higher one may be the true one. Only the nearest neighbours are listed, so longer bonds may be left out. HSE06 often makes so wide a gap too narrow, by a few tenths of an eV or, in the widest, by over 2 eV, so levels may lie further from one edge or both than is given, and one just inside the true gap may be missed. The edges' error also passes into the formation energies of charged states, and of those with a shallow or localised carrier.", "The remaining notes are on the crystal's structure and ground state.", "The gap in r²SCAN is typically 20 to 30% too narrow, by our tests."], "structure": {"cell": {"a": 4.064, "b": 11.721, "c": 11.616}, "sites": [["Y", "4c", 0, 0.3819, 0.25], ["Y", "8f", 0, 0.3141, 0.603], ["O", "4c", 0, 0.5666, 0.25], ["O", "4c", 0, 0.809, 0.25], ["O", "8f", 0, 0.27, 0.0896], ["Br", "4a", 0, 0, 0]], "relaxed_in": "r²SCAN", "starting_structure": "a calculated one from the Materials Project"}, "values": {"host_band_gap_eV": 5.77, "stable_charges": [1, 0, -1], "transition_levels": [{"charges": "+1/0", "above_valence_band_eV": 0.86, "below_conduction_band_eV": 4.92}, {"charges": "0/-1", "above_valence_band_eV": 1.98, "below_conduction_band_eV": 3.8}], "formation_energy_with_fermi_level_at_valence_band_top_eV": {"+1": 0.28, "0": 1.14, "-1": 3.12}, "formation_energy_with_fermi_level_in_mid_gap_eV": 0.23, "growth_for_these_energies": {"favours_the_defect": "most", "chemical_potentials_from_elements_at_0_K_eV": {"Se": 0.0, "Br": -1.14}, "in_equilibrium_with": ["elemental Se", "solid YOBr from the Materials Project", "solid Y₂O₂Se from the Materials Project"]}, "unpaired_electrons": {"+1": 2, "0": 1, "-1": 0}, "capture_of_a_carrier": {"charge_before": 0, "captures": "electron", "zero_phonon_line_eV": 3.8, "relaxation_energy_eV": 0.67, "mean_phonon_energy_meV": 51, "huang_rhys_factor": 13.3, "classical_barrier_to_nonradiative_capture_eV": 3.62, "emission_peak_if_radiative_eV": 3.12, "emission_width_at_300_K_eV": 0.5}}, "ground_state": {"method": "r²SCAN", "program": "our DFT code", "energy_above_hull_meV_per_atom": 0, "magnetic_order": "none"}, "notes_on_the_results": {"notes": ["Aligned by the mean electrostatic potential, HSE06's valence-band top lies 0.73 eV below r²SCAN's, and its conduction-band bottom 0.09 eV above r²SCAN's, whose gap is 4.95 eV with the supercell's settings. Unless it is said below, a deep level stays put while those edges move, so its depth changes by that edge's shift.", "At a charge of −1, it has 10 Y at 3.13 to 3.88 Å and 12 O at 3.38 to 3.69 Å, where Br had 10 Y at 3.21 to 3.87 Å and 12 O at 3.33 to 3.67 Å. At a charge of 0, with one unpaired electron and 66% of the atoms' spin on one Se, it has 10 Y at 3.18 to 3.88 Å and 12 O at 3.36 to 3.65 Å, where Br had 10 Y at 3.21 to 3.87 Å and 12 O at 3.33 to 3.67 Å. At a charge of +1, with two unpaired electrons and 53% of the atoms' spin on one Se, it has 12 O at 3.20 to 3.67 Å, 10 Y at 3.24 to 3.89 Å and 2 Br at 4.09 Å, where Br had 10 Y at 3.21 to 3.87 Å, 12 O at 3.33 to 3.67 Å and 2 Br at 4.06 Å.", "At a charge of 0 the defect can capture an electron from the conduction-band bottom, which frees 3.80 eV. The atoms then move, by 1.8 amu^½ Å in mass-weighted distance, and give 0.67 eV to phonons, so the emission peaks at 3.12 eV. Of that relaxation, 0.33 eV is the correction for the cell's size, mostly for the ions' polarisation beyond it. The motion and its forces are only those within the cell. By the forces that set off that motion, the phonons' mean energy is 51 meV, and so the Huang–Rhys factor is 13. That makes the band 0.44 eV wide at half its height in the cold, and 0.50 eV at 300 K. The two states' parabolas cross 3.6 eV up, which is the classical barrier to capture without light. Any error in HSE06's gap passes into these energies. Stiff modes rule the phonons' mean energy, so the Huang–Rhys factor is a lower bound. In our tests in GaN, this method's emission peaks were 0.15 to 0.9 eV too low.", "Br₂ and O₂ are taken as no richer than at 1000 K and 1 bar, and all else is at 0 K. With the Fermi level less than 2.66 eV below the conduction-band bottom its energy is below zero, so it would form until it had pushed the Fermi level back."]}, "run_times": {"this_property": ["Our DFT code, r²SCAN single point (16 atoms, 40 k-points): 7 s on 4 vCPUs (Intel Xeon 6975P-C).", "Our DFT code, HSE06 single point with band energies (16 atoms, 24 k-points, bands at 1 k-point): 62 s on 16 vCPUs (AMD EPYC).", "Our DFT code, r²SCAN single point with band energies (16 atoms, 96 k-points, bands at 4 k-points): 12 s on 4 vCPUs (AMD EPYC).", "Our DFT code, r²SCAN DFPT Γ-point phonons, permittivity and Born charges with their ground state (16 atoms, 40 k-points, further k-points of its own for the field's response): 46 s on 16 vCPUs (AMD EPYC).", "pydefect, finite-size charge corrections, 11 runs: 2 to 3 s each on 4 vCPUs (AMD EPYC), summing to 31 s.", "Its runs, timed or not, include those on the perfect crystal, and any on an element, but not those behind its hull of competing phases."]}}